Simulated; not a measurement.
{"formula": "Ca2GeSe3", "space_group": "Immm", "property": "infrared spectrum", "method": {"name": "r²SCAN+rVV10, from the harmonic vibrations at Γ and the Born charges, with the response to a field in r²SCAN", "program": "dft", "known_error": "In our tests of r²SCAN on 200 measured infrared and Raman lines of 41 crystals, half of the frequencies were within 1.6% and nine in ten within 7%, soft ones worst, but no intensity was compared with a measurement."}, "notes": ["By symmetry, the optical modes are 2Ag + 2B2g + 2B3g, seen in Raman spectra alone; and 3B1u + 3B2u + 3B3u, seen in infrared spectra alone.", "Only a few kinds of bond are examined in naming a mode's motion, so it may also stretch others.", "The lines are at their harmonic, transverse frequencies, and a negative one is imaginary. Stability away from Γ wasn't calculated. Intensities are areas, averaged over directions and for a mole of the formula as it's written. A relative one has the largest as 100, and is null where symmetry forbids the line. Brackets give the direction of the field that is absorbed. Only the main shares of the kinetic energy are given.", "The remaining notes are on the crystal's structure and ground state.", "The gap in r²SCAN+rVV10 is typically 20 to 30% too narrow, by our tests."], "caution": "Some of these results are doubtful; see the notes after them.", "values": {"infrared_active_lines": 9, "strongest_line_cm-1": null, "as_calculated_for_the_unstable_structure": {"strongest_line_cm-1": null, "its_intensity_km_per_mol": null, "total_intensity_km_per_mol": 2974, "highest_polar_longitudinal_frequency_cm-1": 256, "lines": [{"frequency_cm-1": -122, "symmetry": "B2u (∥ b)", "relative_intensity": 100, "raman_active": false, "kinetic_energy": "Ge 53%, Se 47%"}, {"frequency_cm-1": -53, "symmetry": "B3u (∥ a)", "relative_intensity": 52, "raman_active": false, "kinetic_energy": "Ge 77%, Se 21%"}, {"frequency_cm-1": 93, "symmetry": "B2u (∥ b)", "relative_intensity": 0, "raman_active": false, "kinetic_energy": "Se 57%, Ge 29%"}, {"frequency_cm-1": 107, "symmetry": "B3g", "relative_intensity": null, "raman_active": true, "kinetic_energy": "Se 72%, Ca 28%"}, {"frequency_cm-1": 112, "symmetry": "B1u (∥ c)", "relative_intensity": 49, "raman_active": false, "kinetic_energy": "Ge 51%, Se 47%"}, {"frequency_cm-1": 113, "symmetry": "B3u (∥ a)", "relative_intensity": 6, "raman_active": false, "kinetic_energy": "Se 82%"}, {"frequency_cm-1": 117, "symmetry": "B2g", "relative_intensity": null, "raman_active": true, "kinetic_energy": "Se 85%, Ca 15%"}, {"frequency_cm-1": 141, "symmetry": "B1u (∥ c)", "relative_intensity": 0, "raman_active": false, "kinetic_energy": "Se 63%, Ge 27%"}, {"frequency_cm-1": 141, "symmetry": "Ag", "relative_intensity": null, "raman_active": true, "kinetic_energy": "Se 95%"}, {"frequency_cm-1": 172, "symmetry": "B2g", "relative_intensity": null, "raman_active": true, "kinetic_energy": "Ca 85%, Se 15%", "motion": "stretches Ca–Se"}, {"frequency_cm-1": 190, "symmetry": "B3u (∥ a)", "relative_intensity": 43, "raman_active": false, "kinetic_energy": "Ca 64%, Se 36%", "motion": "stretches Ca–Se"}, {"frequency_cm-1": 201, "symmetry": "B1u (∥ c)", "relative_intensity": 35, "raman_active": false, "kinetic_energy": "Ca 67%, Se 29%", "motion": "stretches Ca–Se"}, {"frequency_cm-1": 211, "symmetry": "Ag", "relative_intensity": null, "raman_active": true, "kinetic_energy": "Ca 95%", "motion": "stretches Ca–Se"}, {"frequency_cm-1": 213, "symmetry": "B2u (∥ b)", "relative_intensity": 37, "raman_active": false, "kinetic_energy": "Ca 65%, Se 35%", "motion": "stretches Ca–Se"}, {"frequency_cm-1": 222, "symmetry": "B3g", "relative_intensity": null, "raman_active": true, "kinetic_energy": "Ca 72%, Se 28%", "motion": "stretches Ca–Se"}]}}, "structure": {"cell": {"a": 4.121, "b": 5.812, "c": 12.395}, "sites": [["Ca", "4i", 0, 0, 0.3336], ["Ge", "2a", 0, 0, 0], ["Se", "2d", 0.5, 0, 0.5], ["Se", "4j", 0.5, 0, 0.1613]], "relaxed_in": "r²SCAN+rVV10", "starting_structure": "a calculated one from the Alexandria database"}, "ground_state": {"method": "r²SCAN+rVV10", "program": "dft", "energy_above_hull_meV_per_atom": 68, "magnetic_order": "none"}, "notes_on_the_results": {"notes": ["The mode at 122i cm⁻¹ would give the strongest line if its frequency were real. No line or strength counts as a value, since the structure is unstable.", "The Born charges, as means over directions and each element's atoms, are 2.28 for Ca, 4.77 for Ge and −3.11 for Se. A line's dipole needn't follow from the mean Born charges, since their principal values run from 3.33 to 6.11 for Ge and from −6.10 to −2.04 for Se.", "An imaginary frequency means that in r²SCAN+rVV10 the crystal would distort along that vibration. Moving the atoms along the vibration at 122i cm⁻¹ would lower the space group to Imm2."]}, "run_times": {"this_property": ["r²SCAN+rVV10 finite-difference Γ-point phonons with their ground state (6 atoms, 120 k-points): 35 s on 16 vCPUs (Intel Xeon).", "r²SCAN DFPT permittivity and Born charges with their ground state (6 atoms, 120 k-points, 540-point k-mesh for the density and further k-points of its own for the field's response): 34 s on 16 vCPUs (AMD EPYC).", "Together these used 18 vCPU-minutes."]}}